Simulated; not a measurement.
{"formula": "Al2Ge2O7", "space_group": "C2/c", "property": "pair of antisites", "of": {"defect": "Al and Ge on each other's sites", "charge": 0}, "method": {"name": "r²SCAN supercell, relaxed in a fixed cell", "program": "dft", "known_error": "It wasn't checked against measurement; in seven tests a larger cell changed it by up to 0.34 eV, and may change it by more where the two atoms aren't neighbours or leave their sites."}, "notes": ["Two nearby atoms of unlike elements, from among Al and Ge, were exchanged in a supercell of 110 atoms that repeats every 11.4 Å, and all atoms were relaxed in the fixed cell.", "Only the neutral defect was calculated, though in a crystal with a gap a charged one may cost less.", "The remaining notes are on the crystal's structure and ground state.", "The gap in r²SCAN is typically 20 to 30% too narrow, by our tests."], "structure": {"cell": {"a": 7.159, "b": 7.742, "c": 9.716, "beta": 110.5}, "sites": [["Al", "8f", 0.1706, 0.0769, 0.4788], ["Ge", "8f", 0.2406, 0.2518, 0.7945], ["O", "4e", 0, 0.6657, 0.25], ["O", "8f", 0.1008, 0.0831, 0.1026], ["O", "8f", 0.2111, 0.2723, 0.3714], ["O", "8f", 0.2135, 0.4314, 0.1016]], "relaxed_in": "r²SCAN", "starting_structure": "a measured one from the Crystallography Open Database"}, "values": {"energy_to_exchange_two_nearby_atoms_eV": 0.8}, "ground_state": {"method": "r²SCAN", "program": "dft", "energy_above_hull_meV_per_atom": 28, "magnetic_order": "none"}, "notes_on_the_results": {"notes": ["The cheapest pair is Al–Ge (3.25 Å), whose exchange takes 0.80 eV.", "The mean distance to the atoms that were nearest to each site goes from 1.84 to 1.84 Å with Ge on Al's site (5 O, which end at 1.70 to 1.94 Å) and from 1.75 to 1.75 Å with Al on Ge's site (4 O).", "The crystal's gap in r²SCAN is 4.43 eV, and the swap leaves no level deep in it, and no free electrons or holes. Its filled levels lie up to about 0.1 eV above the valence band.", "A learned potential (PET-OMat) gave DFT its first guesses, and found no other low minimum by pushing the atoms around this pair, leaving aside any in which it goes back. Also relaxed: Al–Ge (3.22 Å), 0.27 eV higher."]}, "run_times": {"this_property": ["The learned potential PET-OMat, relaxations of a supercell with an antisite pair (110 atoms, 2 defect positions): 76 s on 16 vCPUs (Intel Xeon).", "r²SCAN relaxation in a fixed cell, 3 runs (110 atoms, 8 k-points, 5 steps): 33 to 68 s each on 16 vCPUs (AMD EPYC), summing to 2.3 min.", "r²SCAN single point, 6 runs: from 8 s (22 atoms, 135 k-points) to 1.7 min (110 atoms, 3×3×3 k-mesh) on 16 vCPUs (AMD EPYC), summing to 5.6 min.", "r²SCAN single point (22 atoms, 40 k-points): 11 s on 4 vCPUs (AMD EPYC).", "Together these used 2.4 vCPU-hours.", "Its runs, timed or not, include those on the perfect crystal."]}}